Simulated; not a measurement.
{"formula": "Hf2RhGe", "space_group": "P2_1/m", "property": "optical response and colour of a metal", "method": {"name": "r²SCAN", "program": "dft", "known_error": "In our tests on 21 metals, its reflectance near 633 nm missed the measured one by 4 percentage points in the median, but by 19 to 28 in copper, TiN and AuAl₂, and in an earlier test by 38 in VN."}, "notes": ["The spectrum is that of independent particles, without local fields or spin–orbit coupling. The free electrons' damping isn't calculated, but taken as 0.1 eV. The transitions between bands are smeared by 0.1 eV, and their lifetimes, which would smooth peaks and dips, are left out.", "A reflectance is a flat surface's at normal incidence, and the colour is that of its mirror reflection in daylight. They and ε are means over polarisations. The film is free-standing and has that mean ε, and the sunlight is AM1.5G. The sphere is far smaller than the wavelength, and a value for a range is a mean over photon energy.", "The lowest plasmon is taken as the first energy at which ε₁ rises through zero with an ε₂ under 2, or under 5 if that zero is sharp. The strongest peak of energy loss can lie far higher. Over 8 eV ε₁ often grazes zero, so the plasmon can be many eV wide, and another zero could have counted. Its energy hasn't been tested against measurement."], "structure": {"cell": {"a": 5.427, "b": 3.992, "c": 7.353, "beta": 112.74}, "sites": [["Hf", "2e", 0.1925, 0.25, 0.4134], ["Hf", "2e", 0.733, 0.25, 0.9357], ["Rh", "2e", 0.1362, 0.25, 0.7948], ["Ge", "2e", 0.6136, 0.25, 0.2938]], "relaxed_in": "r²SCAN", "starting_structure": "a guess, made by putting other elements into a known structure and scaling its cell"}, "values": {"unscreened_plasma_energy_of_free_electrons_eV": 3.73, "least_unscreened_plasma_energy_over_polarisations_eV": 3.27, "polarisation_of_plasmon_and_onset": "in the direction in which the crystal conducts best", "lowest_plasmon_eV": 17.57, "interband_onset_eV": null, "reflectance_percent": {"450 nm": 43, "550 nm": 48, "633 nm": 50, "650 nm": 50}, "permittivity_at_633_nm": {"ε1": 2.6, "ε2": 18}, "interband_ε2": {"0.5 eV": 66, "0.75 eV": 41, "1 eV": 32, "1.25 eV": 26, "1.5 eV": 19, "2 eV": 18, "3 eV": 14, "5 eV": 11}, "colour_CIELAB": {"L*": 75, "a*": 0, "b*": 5, "C*": 5}, "sunlight_absorbed_by_an_opaque_piece_percent": 45, "daylight_through_a_10_nm_film_percent": 27, "width_of_hyperbolic_range_eV": 0.0, "absorption_of_a_small_sphere_in_water_um2_per_um3": {"400 to 700 nm": 15, "700 to 1350 nm": 5.8}, "mean_interband_ε2_from_800_to_2500_nm": 34}, "ground_state": {"method": "r²SCAN", "program": "dft", "energy_above_hull_meV_per_atom": 73, "magnetic_order": "none"}, "notes_on_the_results": {"notes": ["The free electrons' plasma energy is 3.73 eV (4.0 at 54° from c, 3.9 along b and 3.3 at 31° from a). The plasmon is given for light polarised in the direction in which the crystal conducts best. That polarisation's ε₁ first rises through zero at 2.23 eV, but with an ε₂ of 12 that is too damped to count as a plasmon. The lowest zero that is sharp, or has little loss, is the plasmon at 17.57 eV.", "For light polarised in the direction in which the crystal conducts best, the ε₂ of the transitions between bands is already over 1 at 0.3 eV, the lowest energy that is looked at, so no onset is given. A clear window, in which it stays under 1 just above the plasmon, is looked for only where the plasmon lies under 5 eV.", "At 633 nm, by axis, ε is −1.7 + 14i at 41° from c, 3.5 + 16i at 18° from a and 6.1 + 23i along b. Depending on the polarisation, the reflectance runs from 47 to 53%, a contrast of 5 points by the unrounded values.", "The absorption of a small sphere of it in water has no strong, clear peak between 0.5 and 5 eV, but rises to 41 μm² per μm³ by 5 eV. The sphere's plasmon needs ε₁ near −3.5 and a small ε₂.", "From 1.28 eV to 2.30 eV, ε₁ is negative for one polarisation and positive for another, and that is the widest of several such stretches. But to count as hyperbolic it has to be larger in size than ε₂ in both, and no such range is 0.05 eV wide. Within that stretch it comes nearest at 1.60 eV, where ε is −7.3 + 19i at 38° from c and 7.6 + 19i along b."]}, "run_times": {"this_property": ["r²SCAN single point with independent-particle optics (8 atoms, 420 k-points, 210-point k-mesh for the optics, 160 bands, k·p interpolation between the k-points): 2.1 min on 4 vCPUs (AMD EPYC)."]}}